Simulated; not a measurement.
{"material": "amorphous Si oxynitride with 90% N", "nominal_atomic_percent": {"N": 52.17, "O": 5.8, "Si": 42.03}, "how_its_cells_were_made": "The learned potential PET-MAD-S 1.6 cooled 6 melts of about 100 atoms (starting temperature 3800 to 4100 K) at 83 to 91 K/ps, with its pressure corrected to DFT's, to 45% of their starting temperature, and then to 300 K in a few ps. VASP, in r²SCAN+rVV10 without spin, then relaxed each glass's atoms and volume at 0 K. Springs kept the hot anions from pairing. So fast a quench leaves more disorder than a real glass has, and the composition may really crystallise or unmix.", "cells": 6, "density": {"method": "The volume that VASP's r²SCAN+rVV10 gave after the learned potential's quench.", "known_error": "It was 4% from the measured density (root mean square) in 45 oxide glasses and dense films.", "g_per_cm3": 3.01}, "thermal_conductivity": {"method": "Calculated by the harmonic theory of Allen and Feldman, in r²SCAN+rVV10 without spin, by our plane-wave PAW DFT code. That relaxed each cell's atoms again at its volume, to 0.003 eV/Å, and found its force constants by perturbation theory, at 500 eV and Γ. They were interpolated to 4×4×4 wavevectors, with the long-ranged forces of the Born charges. Those forces are left out in cell 3, where the filled and empty levels at that k-point, which may be a defect's, lie within 0.5 eV, and the levels there are smeared by 0.05 eV. A mode's diffusivity sums its couplings to the others by the heat flux, and we gave that sum's delta function a Gaussian's standard deviation of 1.8 to 1.9 meV, which is four spacings of the lower half of the modes. The modes have Bose–Einstein statistics, and the structure is frozen at every temperature. Anharmonicity, the long free paths of sound waves, any electrons' heat and a film's interfaces are left out.", "known_error": "It usually reads low, and it failed its check on films. For about 55 bulk oxide glasses at room temperature, it gave a median 0.8 of the measured value, and 0.65 to 1.1 for eight in ten. About a quarter of those were measured as diffusivities, which we multiplied by our own heat capacities. For 19 oxide and nitride films the median was 0.8 too, but that range was 0.5 to 1.6, and it predicted the changes between one laboratory's films no better than assuming none. In–Zn and In–Ga–Zn oxides read 0.45 to 0.75, and no oxide of Hf or Zr could be checked. Other temperatures are nearly unchecked, and the cold values can be much lower still, as Si₃N₄'s was at 100 K.", "numerical_tests": "In tests on three to fourteen oxide cells each, other k-points, a higher cutoff or HSE06 moved the value at 300 K by under 2%. Twice the atoms moved Al₂O₃'s by 2%, and SiO₂'s by −1 ± 8%. VASP's force constants, with our own sum, agreed within 3% in two cells.", "cautions": ["Some of these results are doubtful; see the notes after them."], "at_300_k_w_per_m_k": 1.46, "its_standard_error_over_the_cells": 0.03, "by_cell_at_300_k_w_per_m_k": {"1": 1.46, "2": 1.47, "3": 1.42, "4": 1.37, "5": 1.56, "6": 1.47}, "thermal_diffusivity_at_300_k_mm2_per_s": 0.709, "by_temperature_w_per_m_k": {"100 K": 0.511, "150 K": 0.847, "200 K": 1.11, "250 K": 1.31, "300 K": 1.46, "400 K": 1.66, "500 K": 1.78, "600 K": 1.85}, "notes_on_the_results": {"cautions": ["In every cell, halving or doubling the Gaussian changes the value at 100 K by 16 to 21%."]}}, "minimum_thermal_conductivity": {"method": "Cahill and Pohl's formula, for comparison, with the speeds of sound from Voigt's averages of VASP's r²SCAN+rVV10 elastic constants. For those a learned potential proposed how the ions follow a strain.", "known_error": "For about 75 oxides and nitrides, the value at 300 K was a median 1.0 times the measured one, and 0.7 to 1.6 for eight in ten. Such cells' Young's moduli average about a fifth under the measured ones, so the speeds are probably a tenth low.", "longitudinal_and_transverse_speeds_km_per_s": [10.0, 5.74], "at_300_k_w_per_m_k": 1.6, "at_high_temperature_w_per_m_k": 2.4}, "thermodynamics": {"method": "Our harmonic sums over the same r²SCAN+rVV10 modes of our DFT code, at constant volume.", "known_error": "They weren't checked against measurements. They leave out anharmonicity, expansion, the glass transition and the configurational entropy.", "heat_capacity_j_per_g_k": {"100 K": 0.158, "150 K": 0.307, "200 K": 0.45, "250 K": 0.576, "300 K": 0.684, "400 K": 0.847, "500 K": 0.955, "600 K": 1.03}, "vibrational_entropy_at_300_k_j_per_k_and_mole_of_atoms": 9.99, "zero_point_energy_mev_per_atom": 111.0}, "vibrations": {"method": "Our sums over the same harmonic r²SCAN+rVV10 modes and Allen–Feldman diffusivities of our DFT code, with the cells pooled. A participation ratio is 1 where all atoms share a mode's energy equally.", "known_error": "They weren't checked against measurements. In four cells of various glasses, VASP's wavenumbers agreed within about 5 cm⁻¹ (root mean square). So small a cell describes the lowest band poorly, and overstates a localised mode's participation ratio.", "columns": ["per cent of the modes", "their mean diffusivity in mm²/s", "per cent of the conductivity at 300 K", "their mean participation ratio at Γ", "per cent of the infrared intensity at Γ, by the Born charges of cells 1, 2, 4, 5 and 6"], "by_wavenumber_per_cm": {"0 to 100": [0.8, 3.338, 6.5, 0.12, 0.1], "100 to 200": [6.6, 1.152, 18.6, 0.47, 0.4], "200 to 300": [11.2, 0.87, 22.3, 0.5, 1.0], "300 to 400": [13.4, 0.782, 21.4, 0.5, 2.7], "400 to 500": [12.6, 0.629, 14.1, 0.48, 6.3], "500 to 600": [8.3, 0.575, 7.0, 0.46, 5.2], "600 to 700": [9.0, 0.437, 4.8, 0.4, 6.0], "700 to 800": [8.6, 0.203, 1.7, 0.28, 15.9], "800 to 900": [9.8, 0.213, 1.6, 0.25, 29.1], "900 to 1000": [8.7, 0.225, 1.1, 0.23, 18.0], "1000 to 1100": [6.4, 0.256, 0.7, 0.2, 10.5], "1100 to 1200": [3.5, 0.207, 0.2, 0.1, 3.4], "1200 to 1300": [1.1, 0.065, 0.0, 0.03, 0.9], "1300 to 1400": [0.1, 0.041, 0.0, 0.02, 0.2], "1400 to 1500": [0.1, 0.014, 0.0, 0.01, 0.2]}}, "dielectric_response": {"method": "Perturbation theory in r²SCAN+rVV10 by our DFT code, on a shifted 2×2×2 mesh, with the ions' part from the harmonic modes at Γ. One soft mode can dominate that part in a cell, so these are medians over cells 1, 2, 4, 5 and 6.", "known_error": "These weren't themselves checked against measurements. In 356 oxide cells both constants were a median 2% above those of a method in VASP, whose static constant erred by about 25% against measured oxides. That one was 1.6 to 1.8 times too high for five of nine films with much La or Zr, and only 0.4 to 0.6 of the four highest measured constants, those of Nb₂O₅, SrTa₂O₆, LaLuO₃ and a bismuth borate.", "electronic_dielectric_constant": 3.99, "static_dielectric_constant": 8.3, "mean_born_charges_e": {"N": -2.44, "O": -2.04, "Si": 3.3}}, "run_times": ["r²SCAN+rVV10 relaxation, perturbation theory with a field and Allen–Feldman sums in our DFT code, 5 runs (100 to 102 atoms): 250 to 377 s each on 16 vCPUs (AMD EPYC).", "r²SCAN+rVV10 relaxation, perturbation theory and Allen–Feldman sums in our DFT code (100 atoms): 234 s on 16 vCPUs (AMD EPYC)."]}